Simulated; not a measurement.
{"fragment": "cyclo[CH2CH2CH2CHCHCH]", "formula": "C6H9", "face": "Co(0001)", "about": "Part of a network of reactions for the thermal atomic layer deposition of Co on itself. The slab was cut from the crystal at rev-vdW-DF2's lattice (a = 2.478, c = 4.003 Å), and is 6.0 Å thick, with its lowest 50% of atoms held. It's a magnet in rev-vdW-DF2, with up to 1.7 μB on an atom, and the learned potentials that proposed its structures take no spin. In rev-vdW-DF2's tests of this slab with Cl, CO and an adatom, a finer k-mesh than the energies' moved an energy of adsorption by up to 0.02 eV (1.2%), a wider cell (where the site was the same) by 0.01 eV (0.7%), and more held layers by 0.02 eV (0.9%), where the percentages are of those energies' mean size. r²SCAN+rVV10 makes the clean slab a stronger magnet than rev-vdW-DF2 does (1.80 μB an atom against 1.67), and can stand apart on it: counted from CH₄ and H₂, it puts a C atom 0.67 eV higher, against at most 0.13 on the pure metals without spin.", "method": "Plane-wave PAW DFT. rev-vdW-DF2 made the structures and vibrations, from starts that learned potentials proposed, and r²SCAN+rVV10, optB88-vdW and RPBE are single points on those structures. optB88-vdW is close kin to rev-vdW-DF2, so their agreement shows little, and RPBE has no dispersion, so it binds large fragments too weakly. A star marks what is adsorbed. Each fragment is alone in its cell on a clean face, where a film that grows is crowded and rough. Energies are electronic, with no zero-point energy unless they say so. The slab is Co64, with its lowest 32 atoms held, in a cell of 0.85 nm² by 22.5 Å, with a dipole correction. Its k-mesh is 2×2 shifted for structures and 3×3 shifted for energies, which are extrapolated from a Gaussian smearing of 0.2 eV. Each energy had a search for lower electronic states. rev-vdW-DF2's also tested for a magnet, and the other methods have spin only where it found one. Free molecules and solids were relaxed in rev-vdW-DF2 too, in cells and meshes of their own, and each method has one cutoff for them and the slab. Atoms count as bonded within 1.22 times the sum of their covalent radii plus 0.1 Å, and hollows of different stacking aren't told apart. Wavenumbers are with the slab held still, so by the reduced mass the stretch of a bond to one of its atoms is too low, by up to about half where that atom is much the lighter.", "search": "The learned potential PET-MAD relaxed 112 starts, which were made by docking it at random sites. It then tried 96 changes to the lowest. Another learned potential relaxed 144 more starts. DFT relaxed 5 of the proposed structures.", "known_errors": ["Against 9 binding energies of H, O and small molecules on Ru, Rh and Ir, derived from measurements, the mean absolute error was 0.33 eV (29% of the mean size) in rev-vdW-DF2, 0.49 (43%) in r²SCAN+rVV10, 0.33 (29%) in optB88-vdW and 0.29 (25%) in RPBE. In rev-vdW-DF2, all of them were too strong. RPBE's error is mostly that of NH₃ and two alkanes, which it binds too weakly or not at all. In rev-vdW-DF2, 7 differences between them of over 0.2 eV (0.61 on average) were 25% off, and 100% had the right sign. So rev-vdW-DF2 missed our pass mark (0.2 eV and 25%, with differences under 50% off and 85% right in sign). Trends between faces are barely tested. No measured case had a halogen, a precursor or a large ligand, or was on Mo or a compound.", "A random 75 early fragments were searched again, about three times as hard and from another seed. In rev-vdW-DF2 that found a state over 0.1 eV lower (3% of a mean formation energy) in 6 of them, by at most 0.8 eV. The larger ones among them had had about 50 to 65 starts on PET-MAD, where later ones have 112."], "first_starts_that_became_something_else_on_PET-MAD": {"cyclo[CCH2CH2CH2CHCH]* + H*": 8, "cyclo[CH2CHCHCHCHCH]* + 2 H*": 5, "cyclo[CCHCH2CH2CH2CH]* + H*": 4, "chd* + H*": 3, "others": 9}, "formation_energy_eV": {"reaction": "6 CH4(g) → cyclo[CH2CH2CH2CHCHCH]* + 7.5 H2(g)", "rev-vdW-DF2": 4.39, "r²SCAN+rVV10": 5.11, "optB88-vdW": 4.44, "RPBE": 6.76, "range": "2.37 eV, 46% of their mean size (0.72 eV without RPBE)", "signs": "agree"}, "in_rev-vdW-DF2": {"bonded": "C to 3 Co; C to 1 Co (×2)", "bonds_to_the_slab_Å": {"C1–Co(s)": [2.25, 2.29, 2.3], "C3–Co(s)": [2.02], "C14–Co(s)": [2.03]}, "own_bonds_Å": {"C1–C3": 1.45, "C3–C5": 1.52, "C5–C8": 1.52, "C8–C11": 1.52, "C1–C14": 1.45, "C11–C14": 1.52}, "bader_charge_e": -0.34, "bader_charges_e": {"C1": -0.21, "C3": -0.13, "C5": 0.05, "C8": 0.04, "C11": 0.05, "C14": -0.13}, "work_function_eV": {"clean": 5.21, "with_it": 4.12}, "d_band_centre_of_the_bonded_atoms_when_clean_eV": -1.39, "moment_of_the_cell_μB": {"clean": 106.89, "with_it": 105.38}, "largest_move_of_a_slab_atom_Å": 0.12, "wavenumbers_cm-1": "71 80 110 184 188 279 327 371 450 500 507 642 771 783 809 838 876 896 946 1000 1021 1054 1081 1098 1111 1152 1221 1244 1269 1301 1317 1346 1352 1403 1409 1420 2569 2657 2868 2872 2935 2936 2963 2970 2973", "poses_and_their_eV_above_it_on_the_structures_mesh": [["C to 3 Co; C to 1 Co (×2)", 0.0], ["C to 2 Co (×3)", 0.16], ["C to 3 Co; C to 1 Co (×2)", 0.16]], "structure_Å": "C1 0.00 0.00 1.83; H2 0.01 -1.13 1.88; C3 -1.28 0.63 2.12; H4 -2.08 -0.08 2.35; C5 -1.28 1.85 3.03; H6 -1.38 1.48 4.07; H7 -2.18 2.46 2.84; C8 -0.02 2.69 2.92; H9 -0.03 3.49 3.68; H10 -0.02 3.26 1.95; C11 1.25 1.87 3.03; H12 1.35 1.50 4.07; H13 2.14 2.49 2.84; C14 1.27 0.64 2.13; H15 2.08 -0.06 2.36; Co(s) 1.25 0.85 0.11; Co(s) -0.01 -1.32 0.01; Co(s) -1.27 0.85 0.11"}, "run_times": ["a search for a fragment's poses with the learned potential PET-MAD (79 atoms): 584 s on 16 vCPUs (Intel Xeon).", "relaxations with a learned potential, and not DFT (79 atoms): 21 s on one shared H100.", "rev-vdW-DF2 relaxation of a slab, 6 runs (64 to 79 atoms): 82 to 502 s each on 16 vCPUs (AMD EPYC, Intel Xeon).", "rev-vdW-DF2 single point on a slab, with a search for lower electronic states, 3 runs (64 to 79 atoms): 138 to 459 s each on 16 vCPUs (Intel Xeon).", "r²SCAN+rVV10 single point on a slab, with a search for lower electronic states, 2 runs (64 to 79 atoms): 241 to 491 s each on 16 vCPUs (AMD EPYC).", "optB88-vdW single point on a slab, with a search for lower electronic states, 2 runs (64 to 79 atoms): 277 to 324 s each on 16 vCPUs (Intel Xeon).", "RPBE single point on a slab, with a search for lower electronic states, 2 runs (64 to 79 atoms): 116 to 124 s each on 16 vCPUs (AMD EPYC).", "rev-vdW-DF2 force constants of an adsorbate by finite differences in the DFT code, 3 runs (79 atoms): 473 to 1,443 s each on 16 vCPUs (AMD EPYC, Intel Xeon)."]}